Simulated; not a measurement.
{"series": "Core levels after adsorption of SiH2(NEt2)2 on α-Al₂O₃(0001)", "what_changes": "how the surface is ended", "about": "These values are gathered from the members' own records, and the series may have further members that aren't given here. A pair of members is compared in the methods that have both. The methods disagree on it if two put it in opposite orders, each by more than any stated margin, and it's otherwise too close to tell if one is within that margin. Signs are counted likewise. A percentage is null where the mean size is within the margin. Agreement between methods doesn't show that they're right.", "quantities": [{"quantity": "Si 2p3/2 binding energy from the clean face's vacuum level, in eV", "methods_and_checks": ["Plane-wave PAW DFT in VASP 6.6.1, as the difference of total energies with and without a core hole, corrected on a surface for the hole's periodic images. Each functional takes the same structure, which r²SCAN+rVV10 in our DFT code relaxed, mostly from a learned potential's proposal. Each element's binding energies are tied to one measured line, so the functionals' agreement on their size shows little, and it's their changes between members that test them. The runs have a frozen core, and on our test molecules r²SCAN's 2p shifts of Al, Si, P and S were on average 6 to 7% larger than all-electron PySCF's, by up to 0.6 eV, and some metals' were off by as large a share or more. A small shift whose initial- and final-state parts nearly cancel can be off by a larger one. A member with unlike atoms of an element gives the sort that its note names. Unless the quantity names an element, that atom can be of another element from one member to the next, as the one that binds comes first. Outside metals each face has its own zero, its vacuum level, so a change of binding energy between faces includes that of their potentials, and spectra wouldn't show it as it stands. Members can differ in their site and coverage, and their own records have the known errors."], "members": [{"member": "bare α-Al₂O₃(0001)", "note": "2p3/2 of Si in SiH2(NEt2)2, bonded to 2 H and 2 N, and to O of the surface; its own record has a doubt; its sort is unchecked against measurements", "r²SCAN": 106.48, "HSE06": 106.56, "PBEsol": 106.38}, {"member": "hydroxylated α-Al₂O₃(0001), with 15.3 bridging OH per nm²", "note": "2p3/2 of Si in SiH2(NEt2)2 (which has no bond to the surface), bonded to 2 H and 2 N; its sort is unchecked against measurements", "r²SCAN": 105.34, "HSE06": 105.39, "PBEsol": 105.25}], "agreement": {"margin": 0.1, "all methods": {"on_each_member's_sign": {"agree": 2, "disagree": 0}, "on_each_pair's_order": {"agree": 1, "disagree": 0}}, "HSE06 against r²SCAN": {"on_each_member's_sign": {"agree": 2, "disagree": 0}, "on_each_pair's_order": {"agree": 1, "disagree": 0}, "mean_difference": 0.065, "mean_absolute_difference_as_percent_of_the_mean_size": 0.1, "mean_absolute_difference_in_changes_between_members_as_percent_of_their_mean_size": 2.6}, "PBEsol against r²SCAN": {"on_each_member's_sign": {"agree": 2, "disagree": 0}, "on_each_pair's_order": {"agree": 1, "disagree": 0}, "mean_difference": -0.095, "mean_absolute_difference_as_percent_of_the_mean_size": 0.1, "mean_absolute_difference_in_changes_between_members_as_percent_of_their_mean_size": 0.9}}}, {"quantity": "shift from free SiH2(NEt2)2's Si bonded to 2 H and 2 N, in eV", "methods_and_checks": ["Plane-wave PAW DFT in VASP 6.6.1, as the difference of total energies with and without a core hole, corrected on a surface for the hole's periodic images. Each functional takes the same structure, which r²SCAN+rVV10 in our DFT code relaxed, mostly from a learned potential's proposal. Each element's binding energies are tied to one measured line, so the functionals' agreement on their size shows little, and it's their changes between members that test them. The runs have a frozen core, and on our test molecules r²SCAN's 2p shifts of Al, Si, P and S were on average 6 to 7% larger than all-electron PySCF's, by up to 0.6 eV, and some metals' were off by as large a share or more. A small shift whose initial- and final-state parts nearly cancel can be off by a larger one. A member with unlike atoms of an element gives the sort that its note names. Unless the quantity names an element, that atom can be of another element from one member to the next, as the one that binds comes first. Outside metals each face has its own zero, its vacuum level, so a change of binding energy between faces includes that of their potentials, and spectra wouldn't show it as it stands. Members can differ in their site and coverage, and their own records have the known errors."], "members": [{"member": "bare α-Al₂O₃(0001)", "note": "2p3/2 of Si in SiH2(NEt2)2, bonded to 2 H and 2 N, and to O of the surface; counted from free SiH2(NEt2)2's Si bonded to 2 H and 2 N; its own record has a doubt; its sort is unchecked against measurements", "r²SCAN": 0.36, "HSE06": 0.4, "PBEsol": 0.32}, {"member": "hydroxylated α-Al₂O₃(0001), with 15.3 bridging OH per nm²", "note": "2p3/2 of Si in SiH2(NEt2)2 (which has no bond to the surface), bonded to 2 H and 2 N; counted from free SiH2(NEt2)2's Si bonded to 2 H and 2 N; its sort is unchecked against measurements", "r²SCAN": -0.78, "HSE06": -0.77, "PBEsol": -0.81}], "agreement": {"margin": 0.1, "all methods": {"on_each_member's_sign": {"agree": 2, "disagree": 0}, "on_each_pair's_order": {"agree": 1, "disagree": 0}}, "HSE06 against r²SCAN": {"on_each_member's_sign": {"agree": 2, "disagree": 0}, "on_each_pair's_order": {"agree": 1, "disagree": 0}, "mean_difference": 0.025, "mean_absolute_difference_as_percent_of_the_mean_size": 4.4, "mean_absolute_difference_in_changes_between_members_as_percent_of_their_mean_size": 2.6}, "PBEsol against r²SCAN": {"on_each_member's_sign": {"agree": 2, "disagree": 0}, "on_each_pair's_order": {"agree": 1, "disagree": 0}, "mean_difference": -0.035, "mean_absolute_difference_as_percent_of_the_mean_size": 6.1, "mean_absolute_difference_in_changes_between_members_as_percent_of_their_mean_size": 0.9}}}, {"quantity": "N 1s binding energy from the clean face's vacuum level, in eV", "methods_and_checks": ["Plane-wave PAW DFT in VASP 6.6.1, as the difference of total energies with and without a core hole, corrected on a surface for the hole's periodic images. Each functional takes the same structure, which r²SCAN+rVV10 in our DFT code relaxed, mostly from a learned potential's proposal. Each element's binding energies are tied to one measured line, so the functionals' agreement on their size shows little, and it's their changes between members that test them. The runs have a frozen core, and on our test molecules r²SCAN's 2p shifts of Al, Si, P and S were on average 6 to 7% larger than all-electron PySCF's, by up to 0.6 eV, and some metals' were off by as large a share or more. A small shift whose initial- and final-state parts nearly cancel can be off by a larger one. A member with unlike atoms of an element gives the sort that its note names. Unless the quantity names an element, that atom can be of another element from one member to the next, as the one that binds comes first. Outside metals each face has its own zero, its vacuum level, so a change of binding energy between faces includes that of their potentials, and spectra wouldn't show it as it stands. Members can differ in their site and coverage, and their own records have the known errors."], "members": [{"member": "bare α-Al₂O₃(0001)", "note": "1s of N in SiH2(NEt2)2, bonded to 2 C and Si, and to Al of the surface; its own record has a doubt; its sort is unchecked against measurements", "r²SCAN": 403.42, "HSE06": 403.48, "PBEsol": 403.58}, {"member": "hydroxylated α-Al₂O₃(0001), with 15.3 bridging OH per nm²", "note": "1s of N in SiH2(NEt2)2 (which has no bond to the surface), bonded to 2 C and Si; its sort is unchecked against measurements", "r²SCAN": 402.68, "HSE06": 402.71, "PBEsol": 402.8}], "agreement": {"margin": 0.1, "all methods": {"on_each_member's_sign": {"agree": 2, "disagree": 0}, "on_each_pair's_order": {"agree": 1, "disagree": 0}}, "HSE06 against r²SCAN": {"on_each_member's_sign": {"agree": 2, "disagree": 0}, "on_each_pair's_order": {"agree": 1, "disagree": 0}, "mean_difference": 0.045, "mean_absolute_difference_as_percent_of_the_mean_size": 0.0, "mean_absolute_difference_in_changes_between_members_as_percent_of_their_mean_size": 4.1}, "PBEsol against r²SCAN": {"on_each_member's_sign": {"agree": 2, "disagree": 0}, "on_each_pair's_order": {"agree": 1, "disagree": 0}, "mean_difference": 0.14, "mean_absolute_difference_as_percent_of_the_mean_size": 0.0, "mean_absolute_difference_in_changes_between_members_as_percent_of_their_mean_size": 5.4}}}, {"quantity": "shift from free SiH2(NEt2)2's N bonded to 2 C and Si, in eV", "methods_and_checks": ["Plane-wave PAW DFT in VASP 6.6.1, as the difference of total energies with and without a core hole, corrected on a surface for the hole's periodic images. Each functional takes the same structure, which r²SCAN+rVV10 in our DFT code relaxed, mostly from a learned potential's proposal. Each element's binding energies are tied to one measured line, so the functionals' agreement on their size shows little, and it's their changes between members that test them. The runs have a frozen core, and on our test molecules r²SCAN's 2p shifts of Al, Si, P and S were on average 6 to 7% larger than all-electron PySCF's, by up to 0.6 eV, and some metals' were off by as large a share or more. A small shift whose initial- and final-state parts nearly cancel can be off by a larger one. A member with unlike atoms of an element gives the sort that its note names. Unless the quantity names an element, that atom can be of another element from one member to the next, as the one that binds comes first. Outside metals each face has its own zero, its vacuum level, so a change of binding energy between faces includes that of their potentials, and spectra wouldn't show it as it stands. Members can differ in their site and coverage, and their own records have the known errors."], "members": [{"member": "bare α-Al₂O₃(0001)", "note": "1s of N in SiH2(NEt2)2, bonded to 2 C and Si, and to Al of the surface; counted from free SiH2(NEt2)2's N bonded to 2 C and Si; its own record has a doubt; its sort is unchecked against measurements", "r²SCAN": -0.12, "HSE06": -0.09, "PBEsol": -0.12}, {"member": "hydroxylated α-Al₂O₃(0001), with 15.3 bridging OH per nm²", "note": "1s of N in SiH2(NEt2)2 (which has no bond to the surface), bonded to 2 C and Si; counted from free SiH2(NEt2)2's N bonded to 2 C and Si; its sort is unchecked against measurements", "r²SCAN": -0.86, "HSE06": -0.86, "PBEsol": -0.9}], "agreement": {"margin": 0.1, "all methods": {"on_each_member's_sign": {"agree": 1, "disagree": 0, "too_close_to_tell": 1}, "on_each_pair's_order": {"agree": 1, "disagree": 0}}, "HSE06 against r²SCAN": {"on_each_member's_sign": {"agree": 1, "disagree": 0, "too_close_to_tell": 1}, "on_each_pair's_order": {"agree": 1, "disagree": 0}, "mean_difference": 0.015, "mean_absolute_difference_as_percent_of_the_mean_size": 3.1, "mean_absolute_difference_in_changes_between_members_as_percent_of_their_mean_size": 4.1}, "PBEsol against r²SCAN": {"on_each_member's_sign": {"agree": 2, "disagree": 0}, "on_each_pair's_order": {"agree": 1, "disagree": 0}, "mean_difference": -0.02, "mean_absolute_difference_as_percent_of_the_mean_size": 4.1, "mean_absolute_difference_in_changes_between_members_as_percent_of_their_mean_size": 5.4}}}, {"quantity": "C 1s binding energy from the clean face's vacuum level, in eV", "methods_and_checks": ["Plane-wave PAW DFT in VASP 6.6.1, as the difference of total energies with and without a core hole, corrected on a surface for the hole's periodic images. Each functional takes the same structure, which r²SCAN+rVV10 in our DFT code relaxed, mostly from a learned potential's proposal. Each element's binding energies are tied to one measured line, so the functionals' agreement on their size shows little, and it's their changes between members that test them. The runs have a frozen core, and on our test molecules r²SCAN's 2p shifts of Al, Si, P and S were on average 6 to 7% larger than all-electron PySCF's, by up to 0.6 eV, and some metals' were off by as large a share or more. A small shift whose initial- and final-state parts nearly cancel can be off by a larger one. A member with unlike atoms of an element gives the sort that its note names. Unless the quantity names an element, that atom can be of another element from one member to the next, as the one that binds comes first. Outside metals each face has its own zero, its vacuum level, so a change of binding energy between faces includes that of their potentials, and spectra wouldn't show it as it stands. Members can differ in their site and coverage, and their own records have the known errors."], "members": [{"member": "bare α-Al₂O₃(0001)", "note": "1s of C in SiH2(NEt2)2, bonded to 2 H, N and C; its own record has a doubt; its sort is unchecked against measurements", "r²SCAN": 290.56, "HSE06": 290.6, "PBEsol": 290.57}, {"member": "hydroxylated α-Al₂O₃(0001), with 15.3 bridging OH per nm²", "note": "1s of C in SiH2(NEt2)2 (which has no bond to the surface), bonded to 2 H, N and C; its sort is unchecked against measurements", "r²SCAN": 290.08, "HSE06": 290.11, "PBEsol": 290.06}], "agreement": {"margin": 0.1, "all methods": {"on_each_member's_sign": {"agree": 2, "disagree": 0}, "on_each_pair's_order": {"agree": 1, "disagree": 0}}, "HSE06 against r²SCAN": {"on_each_member's_sign": {"agree": 2, "disagree": 0}, "on_each_pair's_order": {"agree": 1, "disagree": 0}, "mean_difference": 0.035, "mean_absolute_difference_as_percent_of_the_mean_size": 0.0, "mean_absolute_difference_in_changes_between_members_as_percent_of_their_mean_size": 2.1}, "PBEsol against r²SCAN": {"on_each_member's_sign": {"agree": 2, "disagree": 0}, "on_each_pair's_order": {"agree": 1, "disagree": 0}, "mean_difference": -0.005, "mean_absolute_difference_as_percent_of_the_mean_size": 0.0, "mean_absolute_difference_in_changes_between_members_as_percent_of_their_mean_size": 6.2}}}, {"quantity": "shift from free SiH2(NEt2)2's C bonded to 2 H, N and C, in eV", "methods_and_checks": ["Plane-wave PAW DFT in VASP 6.6.1, as the difference of total energies with and without a core hole, corrected on a surface for the hole's periodic images. Each functional takes the same structure, which r²SCAN+rVV10 in our DFT code relaxed, mostly from a learned potential's proposal. Each element's binding energies are tied to one measured line, so the functionals' agreement on their size shows little, and it's their changes between members that test them. The runs have a frozen core, and on our test molecules r²SCAN's 2p shifts of Al, Si, P and S were on average 6 to 7% larger than all-electron PySCF's, by up to 0.6 eV, and some metals' were off by as large a share or more. A small shift whose initial- and final-state parts nearly cancel can be off by a larger one. A member with unlike atoms of an element gives the sort that its note names. Unless the quantity names an element, that atom can be of another element from one member to the next, as the one that binds comes first. Outside metals each face has its own zero, its vacuum level, so a change of binding energy between faces includes that of their potentials, and spectra wouldn't show it as it stands. Members can differ in their site and coverage, and their own records have the known errors."], "members": [{"member": "bare α-Al₂O₃(0001)", "note": "1s of C in SiH2(NEt2)2, bonded to 2 H, N and C; counted from free SiH2(NEt2)2's C bonded to 2 H, N and C; its own record has a doubt; its sort is unchecked against measurements", "r²SCAN": -0.61, "HSE06": -0.6, "PBEsol": -0.61}, {"member": "hydroxylated α-Al₂O₃(0001), with 15.3 bridging OH per nm²", "note": "1s of C in SiH2(NEt2)2 (which has no bond to the surface), bonded to 2 H, N and C; counted from free SiH2(NEt2)2's C bonded to 2 H, N and C; its sort is unchecked against measurements", "r²SCAN": -1.08, "HSE06": -1.08, "PBEsol": -1.13}], "agreement": {"margin": 0.1, "all methods": {"on_each_member's_sign": {"agree": 2, "disagree": 0}, "on_each_pair's_order": {"agree": 1, "disagree": 0}}, "HSE06 against r²SCAN": {"on_each_member's_sign": {"agree": 2, "disagree": 0}, "on_each_pair's_order": {"agree": 1, "disagree": 0}, "mean_difference": 0.005, "mean_absolute_difference_as_percent_of_the_mean_size": 0.6, "mean_absolute_difference_in_changes_between_members_as_percent_of_their_mean_size": 2.1}, "PBEsol against r²SCAN": {"on_each_member's_sign": {"agree": 2, "disagree": 0}, "on_each_pair's_order": {"agree": 1, "disagree": 0}, "mean_difference": -0.025, "mean_absolute_difference_as_percent_of_the_mean_size": 3.0, "mean_absolute_difference_in_changes_between_members_as_percent_of_their_mean_size": 10.6}}}, {"quantity": "shift from free SiH2(NEt2)2's C bonded to 3 H and C, in eV", "methods_and_checks": ["Plane-wave PAW DFT in VASP 6.6.1, as the difference of total energies with and without a core hole, corrected on a surface for the hole's periodic images. Each functional takes the same structure, which r²SCAN+rVV10 in our DFT code relaxed, mostly from a learned potential's proposal. Each element's binding energies are tied to one measured line, so the functionals' agreement on their size shows little, and it's their changes between members that test them. The runs have a frozen core, and on our test molecules r²SCAN's 2p shifts of Al, Si, P and S were on average 6 to 7% larger than all-electron PySCF's, by up to 0.6 eV, and some metals' were off by as large a share or more. A small shift whose initial- and final-state parts nearly cancel can be off by a larger one. A member with unlike atoms of an element gives the sort that its note names. Unless the quantity names an element, that atom can be of another element from one member to the next, as the one that binds comes first. Outside metals each face has its own zero, its vacuum level, so a change of binding energy between faces includes that of their potentials, and spectra wouldn't show it as it stands. Members can differ in their site and coverage, and their own records have the known errors."], "members": [{"member": "bare α-Al₂O₃(0001)", "note": "1s of C in SiH2(NEt2)2, bonded to 3 H and C; counted from free SiH2(NEt2)2's C bonded to 3 H and C; its own record has a doubt; its sort is unchecked against measurements", "r²SCAN": -0.5, "HSE06": -0.49, "PBEsol": -0.51}, {"member": "hydroxylated α-Al₂O₃(0001), with 15.3 bridging OH per nm²", "note": "1s of C in SiH2(NEt2)2 (which has no bond to the surface), bonded to 3 H and C; counted from free SiH2(NEt2)2's C bonded to 3 H and C; its sort is unchecked against measurements", "r²SCAN": -0.96, "HSE06": -0.95, "PBEsol": -1.01}], "agreement": {"margin": 0.1, "all methods": {"on_each_member's_sign": {"agree": 2, "disagree": 0}, "on_each_pair's_order": {"agree": 1, "disagree": 0}}, "HSE06 against r²SCAN": {"on_each_member's_sign": {"agree": 2, "disagree": 0}, "on_each_pair's_order": {"agree": 1, "disagree": 0}, "mean_difference": 0.01, "mean_absolute_difference_as_percent_of_the_mean_size": 1.4, "mean_absolute_difference_in_changes_between_members_as_percent_of_their_mean_size": 0.0}, "PBEsol against r²SCAN": {"on_each_member's_sign": {"agree": 2, "disagree": 0}, "on_each_pair's_order": {"agree": 1, "disagree": 0}, "mean_difference": -0.03, "mean_absolute_difference_as_percent_of_the_mean_size": 4.1, "mean_absolute_difference_in_changes_between_members_as_percent_of_their_mean_size": 8.7}}}]}